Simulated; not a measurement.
{"formula": "Sr3Ag3Au2", "space_group": "Cmcm", "property": "plasma frequency and Fermi velocity", "method": {"name": "r²SCAN", "program": "The DFT code and BoltzTraP2 26.3.1", "known_error": "In our tests on 28 metals, its plasma frequencies missed the measured ones by 13% in the median and were mostly too high, most of all in the magnets Fe and FeSn, at 1.7 and 2.6 times the measured."}, "notes": ["BoltzTraP2 interpolated the bands from 620 irreducible k-points. The sums over the Fermi surface are at 300 K, without spin–orbit coupling. The plasma frequency is Drude's, unscreened. All electrons are taken to have one mean free path λ, which isn't calculated. Correlations that make electrons heavier are left out."], "structure": {"cell": {"a": 4.683, "b": 11.266, "c": 16.242}, "sites": [["Sr", "4c", 0, 0.1289, 0.25], ["Sr", "8f", 0, 0.4028, 0.0994], ["Ag", "4c", 0, 0.8394, 0.25], ["Ag", "8f", 0, 0.111, 0.0386], ["Au", "8f", 0, 0.3013, 0.6077]], "relaxed_in": "r²SCAN", "starting_structure": "a calculated one from the Alexandria database"}, "values": {"plasma_frequency_eV": 3.25, "rms_fermi_velocity_1e5_m_per_s": 5.49, "resistivity_times_mean_free_path_1e-16_ohm_m2": 27.5, "lowest_plasma_frequency_eV": 2.76, "highest_plasma_frequency_eV": 3.47, "resistivity_times_mean_free_path_along_best_axis_1e-16_ohm_m2": 23.0, "resistivity_times_mean_free_path_along_worst_axis_1e-16_ohm_m2": 34.0}, "ground_state": {"method": "r²SCAN", "program": "dft", "energy_above_hull_meV_per_atom": 26, "magnetic_order": "none"}, "notes_on_the_results": {"notes": ["The plasma frequency is 3.47 eV along c, 3.46 along a and 2.76 along b, with a root mean square of 3.25. On their own k-mesh, these sums have 0.36 states per eV and atom at the Fermi level.", "The resistivity times λ is 23.0 × 10⁻¹⁶ Ω m² along a, 27.4 along c and 34.0 along b, with a harmonic mean of 27.5."]}, "run_times": {"this_property": ["r²SCAN single point with band energies, 7 runs (16 atoms, 120 k-points): from 18 s (bands at 42 k-points) to 73 s (bands at 320 k-points) on 16 vCPUs (AMD EPYC), summing to 6.2 min.", "BoltzTraP2, band interpolation and Boltzmann transport, 4 runs (16 atoms, 8 bands): from 3 s (96 irreducible k-points) to 6 s (620 irreducible k-points) on 4 vCPUs (Intel Xeon), summing to 18 s.", "Together these used 1.7 vCPU-hours."]}}